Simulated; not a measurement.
{"series": "A metal's adatom takes a ligand from the terrace and desorbs (the metal and its face: Al on NiAl(110); the element that it takes: F; the atoms of that element that it already has: 2; its other ligands, which are O atoms: 0)", "what_changes": "the atoms of that element on the cell's terrace", "about": "These values are gathered from the members' own records, and the series may have further members that aren't given here. A pair of members is compared in the methods that have both. The methods disagree on it if two put it in opposite orders, each by more than any stated margin, and it's otherwise too close to tell if one is within that margin. Signs are counted likewise. A percentage is null where the mean size is within the margin. Agreement between methods doesn't show that they're right.", "quantities": [{"quantity": "the barrier to the ligand's uptake, from the lowest earlier minimum, in eV", "methods_and_checks": ["Plane-wave PAW DFT on slabs in the DFT code, with no zero-point terms. A learned potential proposed the structures, r²SCAN+rVV10 converged them, and any other method is a single point on those. This sort of step hasn't been checked against measurements. In a related check of 14 measured bonds of H, O, Cl and I atoms to metals, r²SCAN+rVV10 overbound by a mean 12% (28% in the four with a halogen), where RPBE erred by 5%. RPBE has no dispersion term, so can put a state that dispersion binds, as it does a large adsorbed molecule, far too high. The methods' agreement is therefore also counted without it. Each member's path starts from just one arrangement. So a difference of several tenths of an eV, or as much as a barrier itself, may only reflect the side from which the ligand comes, or a missed path."], "members": [{"member": "1", "note": "Its own record lists a doubt. Its path ends 0.69 eV above the lowest adsorbed product found.", "r²SCAN+rVV10": 0.06, "rev-vdW-DF2": 0.02, "RPBE": 0.04}, {"member": "4", "note": "The barrier's saddle is that of the approach across the terrace, with the new bond's atoms still 3.1 Å apart.", "r²SCAN+rVV10": 0.05, "rev-vdW-DF2": -0.02, "RPBE": -0.11}, {"member": "9", "note": "Another ligand's bond also changes on the way, so the path isn't that of this uptake alone."}], "agreement": {"margin": 0.03, "all methods but RPBE": {"on_each_member's_sign": {"agree": 0, "disagree": 0, "too_close_to_tell": 2}, "on_each_pair's_order": {"agree": 0, "disagree": 0, "too_close_to_tell": 1}}, "all methods": {"on_each_member's_sign": {"agree": 0, "disagree": 1, "too_close_to_tell": 1}, "on_each_pair's_order": {"agree": 0, "disagree": 0, "too_close_to_tell": 1}}, "rev-vdW-DF2 against r²SCAN+rVV10": {"on_each_member's_sign": {"agree": 0, "disagree": 0, "too_close_to_tell": 2}, "on_each_pair's_order": {"agree": 0, "disagree": 0, "too_close_to_tell": 1}, "mean_difference": -0.055, "mean_absolute_difference_as_percent_of_the_mean_size": 100.0, "mean_absolute_difference_in_changes_between_members_as_percent_of_their_mean_size": null}, "RPBE against r²SCAN+rVV10": {"on_each_member's_sign": {"agree": 1, "disagree": 1}, "on_each_pair's_order": {"agree": 0, "disagree": 0, "too_close_to_tell": 1}, "mean_difference": -0.09, "mean_absolute_difference_as_percent_of_the_mean_size": 163.6, "mean_absolute_difference_in_changes_between_members_as_percent_of_their_mean_size": null}}}, {"quantity": "the reaction energy of the ligand's uptake, to the lowest adsorbed product found, in eV", "methods_and_checks": ["Plane-wave PAW DFT on slabs in the DFT code, with no zero-point terms. A learned potential proposed the structures, r²SCAN+rVV10 converged them, and any other method is a single point on those. This sort of step hasn't been checked against measurements. In a related check of 14 measured bonds of H, O, Cl and I atoms to metals, r²SCAN+rVV10 overbound by a mean 12% (28% in the four with a halogen), where RPBE erred by 5%. RPBE has no dispersion term, so can put a state that dispersion binds, as it does a large adsorbed molecule, far too high. The methods' agreement is therefore also counted without it."], "members": [{"member": "1", "note": "Its own record lists a doubt.", "r²SCAN+rVV10": -0.85, "rev-vdW-DF2": -0.74, "RPBE": -0.67}, {"member": "4", "r²SCAN+rVV10": -0.82, "rev-vdW-DF2": -0.98, "RPBE": -1.1}, {"member": "9", "note": "Its own record lists a doubt.", "r²SCAN+rVV10": -0.99, "rev-vdW-DF2": -1.02, "RPBE": -1.08}], "agreement": {"margin": 0.03, "all methods but RPBE": {"on_each_member's_sign": {"agree": 3, "disagree": 0}, "on_each_pair's_order": {"agree": 2, "disagree": 0, "too_close_to_tell": 1}}, "all methods": {"on_each_member's_sign": {"agree": 3, "disagree": 0}, "on_each_pair's_order": {"agree": 1, "disagree": 0, "too_close_to_tell": 2}}, "rev-vdW-DF2 against r²SCAN+rVV10": {"on_each_member's_sign": {"agree": 3, "disagree": 0}, "on_each_pair's_order": {"agree": 2, "disagree": 0, "too_close_to_tell": 1}, "mean_difference": -0.0267, "mean_absolute_difference_as_percent_of_the_mean_size": 11.3, "mean_absolute_difference_in_changes_between_members_as_percent_of_their_mean_size": 158.8}, "RPBE against r²SCAN+rVV10": {"on_each_member's_sign": {"agree": 3, "disagree": 0}, "on_each_pair's_order": {"agree": 1, "disagree": 0, "too_close_to_tell": 2}, "mean_difference": -0.0633, "mean_absolute_difference_as_percent_of_the_mean_size": 20.7, "mean_absolute_difference_in_changes_between_members_as_percent_of_their_mean_size": 270.6}}}, {"quantity": "the desorption energy of the lowest adsorbed product found, in eV", "methods_and_checks": ["Plane-wave PAW DFT on slabs in the DFT code, with no zero-point terms. A learned potential proposed the structures, r²SCAN+rVV10 converged them, and any other method is a single point on those. This sort of step hasn't been checked against measurements. In a related check of 14 measured bonds of H, O, Cl and I atoms to metals, r²SCAN+rVV10 overbound by a mean 12% (28% in the four with a halogen), where RPBE erred by 5%. RPBE has no dispersion term, so can put a state that dispersion binds, as it does a large adsorbed molecule, far too high. The methods' agreement is therefore also counted without it."], "members": [{"member": "1", "note": "Its own record lists a doubt.", "r²SCAN+rVV10": 2.18, "rev-vdW-DF2": 1.85, "RPBE": 1.15}, {"member": "4", "r²SCAN+rVV10": 2.26, "rev-vdW-DF2": 1.92, "RPBE": 1.22}, {"member": "9", "note": "Its own record lists a doubt.", "r²SCAN+rVV10": 2.27, "rev-vdW-DF2": 1.63, "RPBE": 0.67}], "agreement": {"margin": 0.03, "all methods but RPBE": {"on_each_member's_sign": {"agree": 3, "disagree": 0}, "on_each_pair's_order": {"agree": 1, "disagree": 1, "too_close_to_tell": 1}}, "all methods": {"on_each_member's_sign": {"agree": 3, "disagree": 0}, "on_each_pair's_order": {"agree": 1, "disagree": 1, "too_close_to_tell": 1}}, "rev-vdW-DF2 against r²SCAN+rVV10": {"on_each_member's_sign": {"agree": 3, "disagree": 0}, "on_each_pair's_order": {"agree": 1, "disagree": 1, "too_close_to_tell": 1}, "mean_difference": -0.437, "mean_absolute_difference_as_percent_of_the_mean_size": 19.5, "mean_absolute_difference_in_changes_between_members_as_percent_of_their_mean_size": 344.4}, "RPBE against r²SCAN+rVV10": {"on_each_member's_sign": {"agree": 3, "disagree": 0}, "on_each_pair's_order": {"agree": 1, "disagree": 1, "too_close_to_tell": 1}, "mean_difference": -1.22, "mean_absolute_difference_as_percent_of_the_mean_size": 54.7, "mean_absolute_difference_in_changes_between_members_as_percent_of_their_mean_size": 633.3}}}, {"quantity": "the reaction energy, to the product in the gas, in eV", "methods_and_checks": ["Plane-wave PAW DFT on slabs in the DFT code, with no zero-point terms. A learned potential proposed the structures, r²SCAN+rVV10 converged them, and any other method is a single point on those. This sort of step hasn't been checked against measurements. In a related check of 14 measured bonds of H, O, Cl and I atoms to metals, r²SCAN+rVV10 overbound by a mean 12% (28% in the four with a halogen), where RPBE erred by 5%. RPBE has no dispersion term, so can put a state that dispersion binds, as it does a large adsorbed molecule, far too high. The methods' agreement is therefore also counted without it."], "members": [{"member": "1", "note": "Its own record lists a doubt.", "r²SCAN+rVV10": 1.33, "rev-vdW-DF2": 1.11, "RPBE": 0.48}, {"member": "4", "r²SCAN+rVV10": 1.44, "rev-vdW-DF2": 0.94, "RPBE": 0.12}, {"member": "9", "note": "Its own record lists a doubt.", "r²SCAN+rVV10": 1.28, "rev-vdW-DF2": 0.6, "RPBE": -0.41}], "agreement": {"margin": 0.03, "all methods but RPBE": {"on_each_member's_sign": {"agree": 3, "disagree": 0}, "on_each_pair's_order": {"agree": 2, "disagree": 1}}, "all methods": {"on_each_member's_sign": {"agree": 2, "disagree": 1}, "on_each_pair's_order": {"agree": 2, "disagree": 1}}, "rev-vdW-DF2 against r²SCAN+rVV10": {"on_each_member's_sign": {"agree": 3, "disagree": 0}, "on_each_pair's_order": {"agree": 2, "disagree": 1}, "mean_difference": -0.467, "mean_absolute_difference_as_percent_of_the_mean_size": 34.6, "mean_absolute_difference_in_changes_between_members_as_percent_of_their_mean_size": 287.5}, "RPBE against r²SCAN+rVV10": {"on_each_member's_sign": {"agree": 2, "disagree": 1}, "on_each_pair's_order": {"agree": 2, "disagree": 1}, "mean_difference": -1.29, "mean_absolute_difference_as_percent_of_the_mean_size": 95.3, "mean_absolute_difference_in_changes_between_members_as_percent_of_their_mean_size": 525.0}}}]}